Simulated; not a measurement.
{"formula": "Y3Ir2PtIn3", "space_group": "P-62m", "property": "Mössbauer parameters", "of": {"nucleus": "193Ir"}, "method": {"name": "r²SCAN", "program": "dft", "known_error": "These runs use's own PAW data, which differ from the ground state's."}, "notes": ["Spin–orbit coupling is left out, which can move the gradients at and beside Ir, Pt and In. In our tests it moved some heavy elements' by next to nothing, and Bi's in Bi₂Se₃ by over half."], "structure": {"cell": {"a": 7.508, "c": 3.936}, "sites": [["Y", "3f", 0.4089, 0, 0], ["Ir", "2d", "1/3", "2/3", 0.5], ["Pt", "1a", 0, 0, 0], ["In", "3g", 0.7412, 0, 0.5]], "relaxed_in": "r²SCAN", "starting_structure": "a calculated one from the Open Quantum Materials Database"}, "values": {"sites": {"Ir": {"isomer_shift_mm_per_s": 1.22, "quadrupole_splitting_mm_per_s": 4.53, "Vzz_1e21_V_per_m2": 29.4, "asymmetry": 0, "Vzz_axis": "along c"}}}, "ground_state": {"method": "r²SCAN", "program": "dft", "energy_above_hull_meV_per_atom": 6, "magnetic_order": "none"}, "notes_on_the_results": {"notes": ["The parameters are for atoms at rest. Velocities are for the γ ray of 73 keV. The splitting has the sign of eQVzz, for the ground level's tabulated quadrupole moment Q of +751 mb (Stone, IAEA, INDC(NDS)-0833, 2021).", "By Löwdin's projections in the DFT code, Ir's d orbitals hold 8.23 electrons, and dxy + dx²−y² − (dxz + dyz)/2 − dz² is −0.05, with z along the axis of Vzz. These counts move charge from anions to cations, so they compare only between sites with like neighbours, and to about 0.03 electron. A positive imbalance makes Vzz more positive, but uneven p orbitals, which aren't counted, often outweigh it.", "The isomer shift is against Ir metal, from the density at the nucleus by a straight line that is fitted to the measured shifts of 7 sites. So few sites make the known error itself unsure, and five of them are complex ions, which we calculated in salts of our own choice."]}, "run_times": {"this_property": ["r²SCAN single point with electric field gradients (9 atoms, 2,541 k-points): 92 s on 4 vCPUs (Intel Xeon).", "r²SCAN single point with electric field gradients on a coarser k-mesh as a check (9 atoms, 1,296 k-points): 2.1 min on 4 vCPUs (Intel Xeon).", "r²SCAN single point (9 atoms, 637 k-points): 31 s on 4 vCPUs (AMD EPYC).", "Together these used 17 vCPU-minutes."]}}